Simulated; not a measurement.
{"formula": "VO2", "space_group": "C2/m", "property": "phonon spectrum", "method": {"name": "harmonic phonons by finite displacements in r²SCAN+U", "program": "The DFT code for the forces and phonopy 4.13 for the interpolation, with our own scripts for the force constants and sums", "known_error": "In our tests of r²SCAN on magnetic insulators, mostly with a U, the highest optical frequency at Γ, without any longitudinal shift, was typically 1% from the measured one and at worst 35% (17 crystals), and the entropy, which lacks the spins' part, up to 22% too low (4)."}, "notes": ["The force constants are from frozen waves at 6 distinct wavevectors, on a superlattice that is at least 7 Å across.", "The LO–TO splitting is from Born charges and ε∞ found by perturbation theory with PBEsol+U, on the crystal as relaxed in PBEsol+U, with a U of 2.4 eV on V, so the longitudinal modes and the highest frequency are less sure than the rest.", "The optical frequencies at Γ are without the shift of the longitudinal modes.", "On a superlattice under 10 Å across the displacements may be off by 5% or more, since it has few of the long waves on which they rest.", "The sums over the modes are given whether or not the crystal survives to each temperature, and leave out anharmonicity, thermal expansion and the spins' part.", "An instability between the calculated wavevectors could be missed, as could a weak one to a uniform strain.", "The Debye temperature is that of a Debye spectrum with the same mean frequency, and can lie far from the usual one, which rests on the sound waves.", "The dispersion's lines are in the reciprocal axes of the conventional cell, and run from Γ up to the wave that doubles the primitive cell. A point with * is interpolated, which is least sure for the lowest branches, and can make a real mode imaginary. At ζ = 0 the longitudinal modes have their shift for that direction. On a superlattice under 10 Å across, a low mode with * can be off by half or more, as one was in our test of HfVGe.", "Wavevectors q are in the reciprocal axes of the conventional cell.", "The remaining notes are on the crystal's structure and ground state.", "A crystal with this formula and space group has been made, but this one began from another, predicted structure, and needn't have the same arrangement of atoms.", "r²SCAN+U can choose the wrong magnetic order, or give one to a crystal that really has none.", "A U can give moments to a compound with one d electron that really has none, as it does the metal SrVO₃, and VO₂, whose ions really pair."], "caution": "The crystal's structure or ground state is in some doubt; see the notes after the results.", "structure": {"cell": {"a": 10.151, "b": 3.831, "c": 3.633, "beta": 109.94}, "sites": [["V", "4i", 0.1346, 0, 0.3434], ["O", "4i", 0.0869, 0, 0.8354], ["O", "4i", 0.3286, 0, 0.5717]], "relaxed_in": "r²SCAN+U (U = 1 eV on V)", "starting_structure": "a calculated one from the Alexandria database"}, "values": {"has_imaginary_modes": false, "highest_frequency_cm-1": 867, "optical_frequencies_at_gamma_cm-1": [198, 232, 265, 267, 317, 328, 368, 373, 473, 486, 547, 599, 629, 630, 714], "highest_longitudinal_frequency_at_gamma_cm-1": 813, "frequencies_at_zone_boundary_cm-1": {"q = (1, 0, 0)": [76, 111, 163, 207, 224, 253, 258, 280, 328, 342, 450, 475, 487, 578, 599, 631, 684, 734], "q = (1/2, 1/2, 1/2)": [124, 125, 217, 251, 299, 302, 341, 369, 382, 388, 424, 452, 566, 566, 640, 662, 798, 843], "q = (1, 0, 1/2)": [132, 139, 218, 244, 254, 284, 304, 326, 329, 347, 467, 475, 489, 572, 590, 623, 823, 836], "q = (1/2, 1/2, 0)": [134, 155, 206, 237, 278, 290, 292, 307, 328, 379, 418, 450, 560, 581, 594, 692, 706, 729], "q = (0, 0, 1/2)": [138, 175, 218, 222, 255, 282, 307, 312, 348, 407, 410, 446, 467, 586, 623, 647, 771, 867]}, "dispersion_cm-1": {"(ζ, 0, 0)": {"ζ = 0": [0, 0, 0, 198, 232, 265, 267, 328, 343, 368, 428, 473, 486, 591, 599, 630, 696, 714], "ζ = 1/4*": [25, 36, 69, 195, 228, 264, 268, 328, 343, 353, 434, 473, 486, 588, 600, 630, 691, 720], "ζ = 1/2*": [50, 71, 133, 186, 220, 262, 269, 322, 328, 343, 443, 474, 486, 583, 602, 630, 686, 728], "ζ = 3/4*": [69, 98, 168, 194, 211, 259, 268, 290, 328, 342, 448, 475, 487, 579, 600, 631, 684, 733], "ζ = 1": [76, 111, 163, 207, 224, 253, 258, 280, 328, 342, 450, 475, 487, 578, 599, 631, 684, 734]}, "(0, ζ, 0)": {"ζ = 0": [0, 0, 0, 198, 232, 265, 267, 317, 359, 368, 373, 486, 547, 599, 629, 630, 677, 714], "ζ = 1/4*": [80, 82, 176, 211, 253, 273, 287, 332, 346, 376, 384, 476, 538, 596, 600, 680, 694, 713], "ζ = 1/2*": [135, 166, 204, 225, 261, 293, 300, 322, 334, 379, 411, 455, 547, 580, 603, 699, 705, 723], "ζ = 3/4*": [135, 172, 183, 203, 256, 276, 291, 293, 330, 353, 411, 449, 551, 569, 608, 647, 696, 735], "ζ = 1": [76, 111, 163, 207, 224, 253, 258, 280, 328, 342, 450, 475, 487, 578, 599, 631, 684, 734]}, "(0, 0, ζ)": {"ζ = 0": [0, 0, 0, 198, 232, 265, 267, 328, 356, 368, 374, 473, 486, 599, 624, 630, 714, 809], "ζ = 1/8*": [46, 62, 124, 218, 234, 265, 275, 327, 339, 355, 399, 472, 481, 597, 626, 629, 715, 820], "ζ = 1/4*": [89, 119, 217, 235, 235, 268, 288, 323, 326, 362, 423, 462, 469, 593, 627, 634, 730, 843], "ζ = 3/8*": [123, 160, 226, 228, 251, 276, 302, 317, 335, 392, 427, 443, 467, 588, 624, 643, 757, 861], "ζ = 1/2": [138, 175, 218, 222, 255, 282, 307, 312, 348, 407, 410, 446, 467, 586, 623, 647, 771, 867]}}, "density_of_states": {"bin_width_cm-1": 50, "percent_of_modes": [0, 1, 5, 8, 9, 11, 13, 8, 8, 4, 3, 8, 8, 3, 4, 4, 3, 0]}, "mean_frequency_cm-1": 410, "mean_frequency_by_element_cm-1": {"V": 326, "O": 453}, "debye_temperature_of_the_mean_frequency_K": 787, "widest_gap_cm-1": 0, "zero_point_energy_meV_per_atom": 76.3, "vibrational_free_energy_meV_per_atom": {"50 K": 76, "100 K": 76, "200 K": 70, "298 K": 57, "600 K": -15, "1000 K": -166}, "vibrational_entropy_J_per_K_mol_atoms": {"50 K": 0.4, "100 K": 2.6, "200 K": 9.1, "298 K": 15.4, "600 K": 29.8, "1000 K": 41.8}, "isochoric_heat_capacity_J_per_K_mol_atoms": {"50 K": 1.3, "100 K": 5.6, "200 K": 13.4, "298 K": 17.9, "600 K": 22.7, "1000 K": 24.1}, "isochoric_specific_heat_at_298_K_J_per_g_K": 0.648, "mean_on_site_force_constant_N_per_m": {"V": 399, "O": 231}, "rms_displacement_along_one_axis_at_298_K_Å": {"V": 0.06, "O": 0.078}, "rms_displacement_along_one_axis_at_0_K_Å": {"V": 0.037, "O": 0.055}, "rms_displacement_by_axis_at_298_K_Å": {"V": {"a": 0.061, "b": 0.06, "c": 0.058}, "O": {"a": 0.075, "b": 0.081, "c": 0.08}}}, "measured": ["Measured on VO2 (P21/c): Debye temperature 750 K.", "Measured on VO2 (phase not stated): Debye temperature 700 K (powder, calorimetric, from heat capacity at 150 K, insulating phase).", "Measured on VO2 (phase not stated): Debye temperature 750 K (150 to 300 K, calorimetric, heat capacity).", "Measured on V2O4 (alpha, P21/c): heat capacity 116.98 J/(mol K), or 19.497 J/(K·mol of atoms) (298 K).", "Measured on V2O4 (α, P21/c): heat capacity 27.96 cal/(mol K) (298 K).", "Measured on VO2 (low-temperature phase, P21/c): highest zone-centre phonon 710 cm⁻¹ (infrared-active, E perpendicular to a_m, infrared spectroscopy).", "Measured on VO2 (monoclinic, P21/c): standard entropy 12.37 cal/(mol K) (298 K).", "Measured on V2O4 (α, P21/c): standard entropy 24.5 cal/(mol K) (298 K).", "Measured on VO2 (alpha, monoclinic, P21/c): standard entropy 51.5 J/(mol K) (298 K)."], "ground_state": {"method": "r²SCAN+U", "program": "dft", "energy_above_hull_meV_per_atom": 18, "magnetic_order": "ferromagnetic"}, "notes_on_the_results": {"notes": ["The zone's boundary is listed only where a wave doubles the cell. The softest mode there has 61% of its kinetic energy on V and 39% on O, and moves the atoms mostly along b.", "The spectrum has no gap wider than 6 cm⁻¹.", "The forces are those of its calculated ferromagnetic order at 0 K.", "The remaining notes are on the crystal's structure and ground state.", "The crystal lies 18 meV per atom above another structure of this formula, one from our own calculations in space group P2_1/c.", "Another structure of this formula, a measured one (COD 3000344) in space group P2_1/c, lies 9 meV per atom below the crystal.", "The gap depends on the magnetic order: on the k-points of the final runs in r²SCAN+U, an order with opposed spins at +10.1 meV per V has a gap about 0.5 eV wider than the given order's."]}, "run_times": {"this_property": ["r²SCAN+U single point, 49 runs (spin-polarised): from 21 s (6 atoms, 840 k-points) to 53 s (12 atoms, 420 k-points) on 16 vCPUs (AMD EPYC), summing to 28 min.", "PBEsol+U single point, 5 runs (6 atoms, spin-polarised): from 5 s (75 k-points, light settings) to 13 s (576 k-points) on 4 vCPUs (AMD EPYC), summing to 36 s.", "PBEsol+U search for the lowest filling of the orbitals, 2 runs (6 atoms, 32 k-points, spin-polarised, light settings): 3 to 5 s each on 4 vCPUs (AMD EPYC).", "PBEsol+U relaxation (6 atoms, 256 k-points, spin-polarised, 7 steps): 18 s on 4 vCPUs (AMD EPYC).", "PBEsol+U single point with band energies (6 atoms, 576 k-points, bands at 434 k-points, spin-polarised): 11 s on 16 vCPUs (AMD EPYC).", "PBEsol+U single point with band energies, 2 runs (6 atoms, 576 k-points, spin-polarised): 15 s (bands at 34 k-points) and 15 s (bands at 20 k-points) on 4 vCPUs (AMD EPYC).", "PBEsol+U DFPT permittivity and Born charges with their ground state (6 atoms, 336 k-points, further k-points of its own for the field's response, spin-polarised): 18 s on 16 vCPUs (AMD EPYC).", "phonopy, phonon spectrum and thermal properties from given force constants (6 atoms): 3 s on 4 vCPUs (AMD EPYC).", "phonopy, phonon density of states from given force constants (6 atoms): 3 s on 4 vCPUs (AMD EPYC).", "phonopy, phonon dispersion from given force constants (6 atoms): 2 s on 4 vCPUs (AMD EPYC).", "Together these used 7.6 vCPU-hours."]}}